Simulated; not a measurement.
{"formula": "Ba3TaP4", "space_group": "Pnma", "property": "band gap", "method": {"name": "HSE06, without phonons or spin–orbit coupling, but for the values that name the coupling", "program": "dft", "known_error": "In our tests HSE06 closed several narrow gaps, of up to 0.3 eV, and an optical one of 0.75 eV. A zero can also be false where the real crystal has a lower symmetry."}, "structure": {"cell": {"a": 8.869, "b": 10.613, "c": 9.811}, "sites": [["Ba", "4c", 0.1547, 0.25, 0.0816], ["Ba", "8d", 0.0476, 0.5449, 0.3088], ["Ta", "4c", 0.2555, 0.25, 0.5253], ["P", "4c", 0.0183, 0.25, 0.4156], ["P", "4c", 0.2035, 0.25, 0.7581], ["P", "8d", 0.1292, 0.5465, 0.9841]], "relaxed_in": "r²SCAN+rVV10", "starting_structure": "a calculated one from the Alexandria database"}, "values": {"band_gap_eV": 0.0, "band_gap_with_spin_orbit_eV": 0.0}, "ground_state": {"method": "r²SCAN+rVV10", "program": "dft", "energy_above_hull_meV_per_atom": 47, "band_gap_eV": 0.0, "band_gap_with_spin_orbit_eV": 0.0, "magnetic_order": "none"}, "notes_on_the_results": {"notes": ["When HSE06 is made self-consistent with spin–orbit coupling, any gap is still under 0.05 eV."]}, "run_times": {"this_property": ["HSE06 single point with band energies, 2 runs (32 atoms): 32 s (8 k-points, bands at 6 k-points) and 40 s (12 k-points, bands at 7 k-points) on 32 vCPUs (AMD EPYC).", "HSE06+SOC single point with band energies (32 atoms, 12 k-points, bands at 3 k-points): 5.8 min on 32 vCPUs (Intel Xeon).", "Together these used 3.7 vCPU-hours."]}}